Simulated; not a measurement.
{"formula": "CuGaSeS", "space_group": "I2_12_12_1", "property": "doping limits", "method": {"name": "r²SCAN supercells of the charged native defects, at one k-point, corrected for their size, and set against HSE06's band edges", "program": "VASP 6.6.1, with our DFT code for the band edges and the permittivity, and pydefect 0.10.1 for the correction", "known_error": "Where two crystals' limits differed by 0.75 eV or more, the one with the lower value had reached the higher measured carrier density in 26 of 26 p-type pairs, mostly against three oxides, and 36 of 47 n-type ones, and in wide gaps the limits can be too hopeful by 0.7 eV or more."}, "notes": ["The limits are from vacancies of Cu, Ga, Se and S; interstitial Cu, Ga, Se and S; the antisites S on Cu, S on Ga, Se on Cu, Se on Ga, Cu on S, Cu on Se, Ga on S, Ga on Se, Ga on Cu and Cu on Ga. Net charges are in brackets, with any spin. With its electrons paired, each is taken at its usual charges, or, if it has none, at growing charges of both signs, up to one that is too great for it, and beyond 4 only as far as its ions' full charges lead. Unpaired electrons are tried where one of those states has a level for them. A listed state needn't be the defect's stable one anywhere in the gap, and at a high charge may include carriers that the host traps beside it. The supercell has 48 atoms, and its images lie 10.2 Å apart. There, at one mean-value k-point, away from Γ, VASP relaxed 88 defect structures with PBEsol, and then, with r²SCAN, each defect's best at each charge that it held. A relaxation stops, often at its first step in the second functional, once it is predicted to gain under 4 meV more in the first or 8 meV in the second, and that gain is counted. One that runs out of steps may have up to 50 meV left. The size correction (after Kumagai and Oba) uses a static permittivity of 10.4 to 11.2 by axis.", "A limit is the Fermi level at which the first of these native defects costs nothing, and says nothing of whether a dopant dissolves or is shallow.", "The remaining notes are on the crystal's structure and ground state.", "r²SCAN puts Cu's and Ag's filled d levels too high, so such a compound's gap is typically 0.6 to 1.1 eV too narrow, and can close."], "structure": {"cell": {"a": 5.437, "b": 5.477, "c": 10.821}, "sites": [["Cu", "4c", 0, 0.25, 0.1101], ["Ga", "4c", 0, 0.25, 0.6216], ["Se", "4a", 0.7593, 0, 0.25], ["S", "4b", 0.25, 0.9949, 0]], "relaxed_in": "r²SCAN", "starting_structure": "a calculated one from the Materials Project"}, "values": {"host_band_gap_eV": 1.74, "p_type_limit_above_valence_band_eV": -0.25, "n_type_limit_below_conduction_band_eV": 0.58, "growth_for_these_limits": "the best for each doping"}, "ground_state": {"method": "r²SCAN", "program": "our DFT code", "energy_above_hull_meV_per_atom": 8, "magnetic_order": "none"}, "notes_on_the_results": {"notes": ["Aligned by the mean electrostatic potential, HSE06's valence-band top lies 0.64 eV below r²SCAN's, and its conduction-band bottom 0.19 eV above r²SCAN's, whose gap is 0.91 eV with the supercell's settings. The chemical potentials are bounded by the crystal's competing phases, calculated in our DFT code with r²SCAN at 0 K. Any lower form of its own formula is ignored. These energies put the crystal 8 meV per atom above its competing phases of other formulas, which is within the functional's error, so it is taken as level with them, which narrows the chemical potentials' range or fixes them.", "p-type limit: −0.25 eV, counted from the valence-band top into the gap, and so inside the band. Only with the Fermi level there would Ga on Cu (2+) cost nothing. By HSE06's edges that is too near the edge to tell whether p-type doping is hindered. This is with chemical potentials, counted from the elements at 0 K, of −0.48 eV for Cu, −1.82 eV for Ga, 0.00 eV for Se and −0.27 eV for S, in equilibrium with elemental Se, solid CuGaS₂ from the Materials Project, solid CuGaSe₂ from the Materials Project and solid Cu₂GaSe₃ from OQMD. The limit depends on how stable solid Cu₂GaSe₃ really is, for which only a predicted structure was used.", "In that growth, with the Fermi level at the valence-band top, the formation energies, in the order in which the donors would pin it, are 0.49 eV for Ga on Cu (2+), 3.21 eV for interstitial Ga (3+), 2.28 eV for the Se vacancy (2+), 2.32 eV for the S vacancy (2+), 1.29 eV for interstitial Cu (+), 1.43 eV for Se on Ga (+), 3.22 eV for interstitial Ga (2+, spin 1/2), 1.79 eV for Ga on Cu (+, spin 1/2), 1.98 eV for Se on Cu (+), 6.11 eV for Ga on S (3+), 2.19 eV for S on Ga (+), 2.38 eV for S on Cu (+), 2.72 eV for Cu on Se (+), 3.37 eV for the Se vacancy (+, spin 1/2), 3.53 eV for Ga on Se (+), 3.58 eV for the S vacancy (+, spin 1/2), 3.61 eV for interstitial Ga (+), 4.08 eV for Cu on S (+) and 4.86 eV for Ga on S (+). Where a defect costs more at a greater charge, by these energies it never takes that charge with the Fermi level in the gap. Ga on Cu (2+) has 2 S at 2.32 Å and 2 Se at 2.40 Å, where Cu had 2 S at 2.28 Å and 2 Se at 2.42 Å.", "n-type limit: 0.58 eV, counted from the conduction-band bottom into the gap. With the Fermi level there, the Cu vacancy (−) and Cu on Ga (2−) cost nothing. This is with chemical potentials, counted from the elements at 0 K, of 0.00 eV for Cu, −1.23 eV for Ga, −0.53 eV for Se and −0.81 eV for S, in equilibrium with elemental Cu, solid CuGaS₂ from the Materials Project and solid CuGaSe₂ from the Materials Project.", "In that growth, with the Fermi level at the conduction-band bottom, the formation energies, in the order in which the acceptors would pin it, are −0.58 eV for the Cu vacancy (−), −1.16 eV for Cu on Ga (2−), −0.35 eV for the Ga vacancy (3−), −0.08 eV for Cu on Ga (−, spin 1/2), 0.53 eV for the Ga vacancy (2−, spin 1/2), 1.41 eV for the Se vacancy (2−), 1.52 eV for the S vacancy (2−), 2.88 eV for Cu on Se (3−), 2.76 eV for interstitial S (2−), 4.18 eV for Ga on Se (3−), 4.51 eV for Ga on S (3−), 4.57 eV for Cu on S (3−), 1.63 eV for the Se vacancy (−, spin 1/2), 1.64 eV for the S vacancy (−, spin 1/2), 3.29 eV for interstitial Se (2−), 3.32 eV for Ga on S (2−, spin 1/2), 3.36 eV for Ga on Se (2−, spin 1/2), 2.05 eV for Cu on Se (−), 2.17 eV for Cu on S (−), 2.68 eV for interstitial S (−, spin 1/2), 2.94 eV for Ga on S (−), 3.02 eV for Ga on Se (−) and 3.26 eV for interstitial Se (−, spin 1/2). Where a defect costs more at a greater charge, by these energies it never takes that charge with the Fermi level in the gap. Around the Cu vacancy (−), its 2 nearest S (at first 2.28 Å away) move by under 0.05 Å on average, and its 2 nearest Se (at first 2.42 Å away) move about 0.15 Å inwards.", "S on Cu (3+), S on Cu (2+), S on Ga (3+), S on Ga (2+), Se on Cu (3+), Se on Cu (2+), Se on Ga (3+), Se on Ga (2+), Cu on S (3+), Cu on S (2+), Cu on Se (3+), Cu on Se (2+), Ga on S (5+), Ga on S (2+), Ga on S (4+), Ga on Se (3+) and Ga on Se (2+) are left out, since each doesn't hold that charge here, and takes electrons from the valence band or from distant atoms. Cu on S (2−) and Cu on Se (2−) are left out, since each doesn't hold that charge here, and gives electrons to the conduction band or to distant atoms. Whether a defect holds a charge was tested only in PBEsol or r²SCAN, so a state that is left out might be held with the Fermi level between r²SCAN's band edge and HSE06's. The p-type limit lies beyond r²SCAN's own band edge, so such a state could pin the Fermi level sooner. A hole or an electron in a wide orbital that is made of a band's own states is taken to move with that band's edge from r²SCAN to HSE06. The formation energies above include that change, which is 1.29 eV for Cu on S (+), 1.29 eV for Ga on S (+), 2.57 eV for Ga on S (3+), 0.64 eV for the Ga vacancy (2−, spin 1/2), 0.38 eV for Cu on S (3−), 0.64 eV for Cu on Ga (−, spin 1/2) and 0.38 eV for Ga on S (3−)."]}, "run_times": {"this_property": ["Our DFT code, r²SCAN single point (8 atoms, 72 k-points): 7 s on 4 vCPUs (Intel Xeon 6975P-C).", "Our DFT code, HSE06 single point with band energies (8 atoms, 5×5×5 k-mesh, bands at 1 k-point): 80 s on 16 vCPUs (AMD EPYC).", "Our DFT code, r²SCAN single point with band energies (8 atoms, 128 k-points, bands at 4 k-points): 19 s on 4 vCPUs (AMD EPYC).", "Our DFT code, r²SCAN DFPT Γ-point phonons, permittivity and Born charges with their ground state (8 atoms, 128 k-points, 10×10×10 k-mesh for the density and further k-points of its own for the field's response): 81 s on 16 vCPUs (AMD EPYC).", "pydefect, finite-size charge corrections, 132 runs: 2 to 5 s each on 4 vCPUs, summing to 5.4 min.", "Its runs, timed or not, include those on the perfect crystal, and any on an element, but not those behind its hull of competing phases."]}}